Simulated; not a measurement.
{"molecule": "ZrMe", "what": "How methylzirconium ionises, takes up an electron and breaks into ions, in the gas", "formula": "CH3Zr", "ligands": {"Me": "methyl"}, "about": "Each species is calculated as one molecule in vacuum, in its lowest form found. Molecules are chosen to fill series, and some have never been made.", "series": ["The ions of MMe, in the gas", "The ions of ZrX, in the gas", "The ions of ZrCpₙMe, in the gas", "The ions of Zr(MeCp)ₙMe, in the gas", "The ions of ZrMeₙ, in the gas", "The ions of ZrMeFₙ, in the gas", "The ions of ZrMeClₙ, in the gas", "Ions by the loss of Me from MMe, in the gas", "Ions by the loss of X from ZrX, in the gas", "Ions by the loss of Me from ZrCpₙMe, in the gas", "Ions by the loss of Me from Zr(MeCp)ₙMe, in the gas", "Ions by the loss of Me from ZrMeₙ, in the gas", "Ions by the loss of Me from ZrMeFₙ, in the gas", "Ions by the loss of Me from ZrMeClₙ, in the gas"], "method": {"program": "PySCF 2.15.1, with density fitting. Our own code converges most of its orbitals, by direct minimisation, moves the atoms, and does some of its sums in a faster order.", "structures": "Relaxed in ωB97X-D3(BJ) and def2-TZVP (def2-SVP on C and H past 12 atoms), with core potentials beyond Kr, and with diffuse s and p functions for an anion. Differences of its forces gave the harmonic vibrations. Hirshfeld's charges and spins rest on spherical, spin-restricted Hartree–Fock atoms in their ground configurations, with fractional fillings.", "search": "A neutral's shapes, conformers and spins were searched with the learned potential OrbMol-v2, and then with DFT. Each ion was relaxed in its likely spins, first in def2-SVP, from the neutral's structure, from forms that the potential proposed and, with up to 8 atoms, from stretched and bent ones. It's the lowest form that any start reached, even if its bonds changed. Other isomers weren't searched for, and may lie lower.", "energies": "Differences of single points on those structures, with all electrons and scalar relativity (X2C), in x2c-TZVPPall with diffuse s, p and d functions (on H, x2c-TZVPall with a diffuse s). Each electronic state is the lowest found in ωB97X-D3(BJ), and the other methods start from it. Open shells are unrestricted, and so is a singlet where that was found to lower it. The main method is ωB97M-V, whose VV10 term is added after convergence, and B2GP-PLYP is a double hybrid. Each species has the spin that is lowest in ωB97M-V, unless all three other functionals put another lower. PBE0, and r²SCAN more so, tend to spread a hole or an extra electron too widely, which makes such ions too stable. An anion counts only if it holds its electron, in ωB97M-V and at its own structure, since the energy of one that doesn't depends on the basis.", "CCSD(T)": "On BHandHLYP's determinant of the same state, in x2c-QZVPPall with diffuse s to f functions (on H, x2c-TZVPPall with diffuse s and p). The empty orbitals are cut to the natural ones with fillings over about 10⁻⁴, and MP2 adds the rest. The valence is correlated, with the outer core of groups 1 to 12 and the filled d shell of groups 13 and 14. It isn't extrapolated to a complete basis.", "shared_terms": "Every method's value includes the same spin–orbit shift, from two-component X2C with Boettger's screening, in a split-valence basis, with 30% exact and 70% non-collinear Slater exchange, whose spin part is scaled where a transition metal's spin would otherwise change. In tests that scaling itself lowered a state by up to 0.14 eV (2% of an ionisation energy), and which states had it isn't recorded. The shift can also miss much of a degenerate level's lowering, which matters most in small radicals of heavy metals. Adiabatic values and thresholds are for 0 K, with the same unscaled zero-point energies. Vertical ones have none. An affinity is positive where the anion lies below the neutral.", "neutrals_whose_search_was_refined_in_PBE0-D3(BJ)_in_dft": ["ZrMe", "CH3"]}, "checks_against_measurements": ["On 24 measured vertical ionisation energies of transition metals' compounds (d⁰ and d¹⁰ halides and oxides, metallocenes and two carbonyls), ωB97M-V is off by a mean of 0.22 eV (2.3%), which passes the limit of 5% that was set beforehand, as do its trends. It had no case like this one, so this counts as unchecked.", "On 23 measured adiabatic ionisation energies of transition metals' compounds (small oxides, carbonyls, Cp compounds and three monofluorides), ωB97M-V is off by a mean of 0.22 eV (2.9%), which passes the limit of 5% that was set beforehand, as do its trends. It had no case like this one, so this counts as unchecked.", "On 36 measured adiabatic electron affinities of transition metals' compounds (mostly oxides and carbonyls, with only two halides), ωB97M-V is off by a mean of 0.20 eV (9.8%), which passes the limit of 12% that was set beforehand, as do its trends. It had no case like this one, so this counts as unchecked.", "On 14 measured vertical detachment energies (two thirds of them of metal halides' closed-shell anions), ωB97M-V is off by a mean of 0.13 eV (2.7%), but that is too few to judge. It gave no value for 1 more. Its mean signed error is -2.0%, and its largest is 0.22 eV. Its differences between related molecules are 17% off, and 5 of the 5 that are clearly not zero have the right sign. The other methods' mean errors are PBE0-D3(BJ) 11.1% on 14, r²SCAN-D4 15.0% on 14, B2GP-PLYP-D3(BJ) 5.4% on 14, CCSD(T) 1.2% on 14.", "On 16 measured thresholds of dissociative ionisation (of halomethanes, three hydrides and three carbonyls), ωB97M-V is off by a mean of 0.25 eV (2.1%), which passes the limit of 3% that was set beforehand, as do its trends. It had no case like this one, so this counts as unchecked.", "Vertical affinities and the other thresholds have no check of their own."], "check_of_the_search": "120 of these molecules, of up to 25 atoms, were drawn at random and calculated again from other starts, with twice the search. Of 63 main-group ones, 59 kept their ionisation energies and adiabatic affinity within 0.05 eV (about 0.5% of an ionisation energy), and in 1 a value changed by over 0.2 eV or only one search found the ion. Of 57 with a transition metal, 54 kept their ionisation energies and adiabatic affinity within 0.05 eV (about 0.5% of an ionisation energy), and in none a value changed by over 0.2 eV or only one search found the ion.", "check_in_a_second_code": "Psi4 1.11 repeated ωB97M-V's single points for 56 small molecules drawn at random, from its own first guess and with no search for the electronic state. Of 99 adiabatic ionisation energies and affinities, 88 agree within 0.02 eV (about 0.2% of an ionisation energy, or 1% of an affinity), and 9 differ by over 0.1 eV. In 8 of those Psi4's total energies are the higher, as they would be if it stopped in a higher state. The median difference is 0.3 meV. ", "doubts": ["One determinant may give only part of the spin–orbit lowering of the free Zr, so thresholds that produce it may be too high.", "One determinant may give only part of the spin–orbit lowering of the free Zr⁺, so thresholds that produce it may be too high.", "One determinant may give only part of the spin–orbit lowering of the free Zr⁻, so thresholds that produce it may be too high.", "Some of these results are doubtful; see the notes after them."], "ionisation": {"vertical_ionisation_energy": {"eV": {"ωB97M-V": 6.22, "PBE0-D3(BJ)": 6.1, "r²SCAN-D4": 6.16, "B2GP-PLYP-D3(BJ)": 6.1, "CCSD(T)": 6.29}, "agreement": "They agree on its sign, and span 0.19 eV (3% of ωB97M-V's).", "of_which_eV": {"spin–orbit": 0.03}}, "adiabatic_ionisation_energy": {"eV": {"ωB97M-V": 6.2, "PBE0-D3(BJ)": 6.08, "r²SCAN-D4": 6.14, "B2GP-PLYP-D3(BJ)": 6.08, "CCSD(T)": 6.28}, "agreement": "They agree on its sign, and span 0.20 eV (3% of ωB97M-V's).", "of_which_eV": {"zero-point": 0.0, "spin–orbit": 0.03}}, "the_ion's_relaxation_from_the_neutral's_structure_in_ωB97M-V_eV": -0.01, "the_orbital_that_is_emptied_in_ωB97M-V": {"percent_on": {"Zr 5s": 79, "Zr 4d": 17}, "rms_radius_Å": 2.1, "without_that_electron_it_is_a": "triplet"}}, "attachment": {"vertical_electron_affinity": {"eV": {"ωB97M-V": 0.55, "PBE0-D3(BJ)": 0.65, "r²SCAN-D4": 0.65, "B2GP-PLYP-D3(BJ)": 0.54, "CCSD(T)": 0.63}, "agreement": "They agree on its sign, and span 0.11 eV (20% of ωB97M-V's).", "of_which_eV": {"spin–orbit": -0.04}}, "adiabatic_electron_affinity": {"eV": {"ωB97M-V": 0.62, "PBE0-D3(BJ)": 0.7, "r²SCAN-D4": 0.69, "B2GP-PLYP-D3(BJ)": 0.6, "CCSD(T)": 0.69}, "agreement": "They agree on its sign, and span 0.10 eV (16% of ωB97M-V's).", "of_which_eV": {"zero-point": 0.02, "spin–orbit": -0.04}}, "anion's_vertical_detachment_energy": {"eV": {"ωB97M-V": 0.69, "PBE0-D3(BJ)": 0.75, "r²SCAN-D4": 0.73, "B2GP-PLYP-D3(BJ)": 0.66, "CCSD(T)": 0.77}, "agreement": "They agree on its sign, and span 0.11 eV (16% of ωB97M-V's).", "of_which_eV": {"spin–orbit": -0.05}}, "the_ion's_relaxation_from_the_neutral's_structure_in_ωB97M-V_eV": -0.05, "the_extra_electron's_orbital_in_the_relaxed_anion_in_ωB97M-V": {"percent_on": {"Zr 4d": 94}, "rms_radius_Å": 1.5, "without_that_electron_it_is_a": "doublet"}}, "breaking": {"a_threshold_is": "The least energy that an electron has to bring, for two parts at rest in their lowest forms. An ion can appear later than that, since no barrier or rate of breaking is calculated, and attachment happens only at the molecule's resonances, which aren't calculated either. A negative threshold means that the step gives out energy. To break a bond into neutrals or an ion pair, an electron usually has to excite the molecule first, which can take several eV more than the energy given. Only the breaks that are listed were calculated, and another, such as one within a ligand or the loss of H2 or HX, may need less.", "breaks": [{"parts": [{"species": "Zr", "name": "zirconium atom", "spins": {"Zr": "triplet", "Zr⁺": "quartet", "Zr⁻": "quartet"}, "in_ωB97M-V_eV": {"adiabatic ionisation energy": 6.56, "adiabatic electron affinity": 0.29}}, {"species": "CH3", "name": "methyl radical", "spins": {"CH3": "doublet", "CH3⁺": "singlet", "CH3⁻": "singlet"}, "in_ωB97M-V_eV": {"adiabatic ionisation energy": 9.74, "adiabatic electron affinity": 0.05}}], "thresholds": [{"bond dissociation energy at 0 K": "ZrMe → Zr + CH3", "eV": {"ωB97M-V": 2.6, "PBE0-D3(BJ)": 2.74, "r²SCAN-D4": 2.65, "B2GP-PLYP-D3(BJ)": 2.5, "CCSD(T)": 2.57}, "agreement": "They agree on its sign, and span 0.24 eV (9% of ωB97M-V's).", "of_which_eV": {"zero-point": -0.08, "spin–orbit": -0.01}}, {"dissociative ionisation": "e⁻ + ZrMe → Zr⁺ + CH3 + 2 e⁻", "eV": {"ωB97M-V": 9.16, "PBE0-D3(BJ)": 9.07, "r²SCAN-D4": 9.01, "B2GP-PLYP-D3(BJ)": 9.02, "CCSD(T)": 9.19}, "agreement": "They agree on its sign, and span 0.18 eV (2% of ωB97M-V's).", "of_which_eV": {"zero-point": -0.08, "spin–orbit": 0.03}, "dissociation_energy_of_ZrMe⁺_into_these_in_ωB97M-V_eV": 2.96}, {"dissociative ionisation": "e⁻ + ZrMe → Zr + CH3⁺ + 2 e⁻", "eV": {"ωB97M-V": 12.34, "PBE0-D3(BJ)": 12.74, "r²SCAN-D4": 12.8, "B2GP-PLYP-D3(BJ)": 12.27, "CCSD(T)": 12.38}, "agreement": "They agree on its sign, and span 0.53 eV (4% of ωB97M-V's).", "of_which_eV": {"zero-point": -0.04, "spin–orbit": -0.01}, "dissociation_energy_of_ZrMe⁺_into_these_in_ωB97M-V_eV": 6.14}, {"dissociative attachment": "e⁻ + ZrMe → Zr⁻ + CH3", "eV": {"ωB97M-V": 2.31, "PBE0-D3(BJ)": 2.14, "r²SCAN-D4": 1.98, "B2GP-PLYP-D3(BJ)": 2.3, "CCSD(T)": 2.26}, "agreement": "They agree on its sign, and span 0.33 eV (14% of ωB97M-V's).", "of_which_eV": {"zero-point": -0.08, "spin–orbit": 0.04}, "dissociation_energy_of_ZrMe⁻_into_these_in_ωB97M-V_eV": 2.93}, {"dissociative attachment": "e⁻ + ZrMe → Zr + CH3⁻", "eV": {"ωB97M-V": 2.55, "PBE0-D3(BJ)": 2.82, "r²SCAN-D4": 2.78, "B2GP-PLYP-D3(BJ)": 2.55, "CCSD(T)": 2.52}, "agreement": "They agree on its sign, and span 0.30 eV (12% of ωB97M-V's).", "of_which_eV": {"zero-point": -0.11, "spin–orbit": -0.01}, "dissociation_energy_of_ZrMe⁻_into_these_in_ωB97M-V_eV": 3.17}, {"ion pair": "e⁻ + ZrMe → Zr⁺ + CH3⁻ + e⁻", "eV": {"ωB97M-V": 9.11, "PBE0-D3(BJ)": 9.14, "r²SCAN-D4": 9.14, "B2GP-PLYP-D3(BJ)": 9.07, "CCSD(T)": 9.14}, "agreement": "They agree on its sign, and span 0.07 eV (1% of ωB97M-V's).", "of_which_eV": {"zero-point": -0.11, "spin–orbit": 0.03}}]}], "notes": ["In ωB97M-V the lowest dissociative ionisation here is e⁻ + ZrMe → Zr⁺ + CH3 + 2 e⁻, at 9.16 eV. It's the lowest in the other methods too.", "In ωB97M-V the lowest dissociative attachment here is e⁻ + ZrMe → Zr⁻ + CH3, at 2.31 eV. It's the lowest in the other methods too."]}, "structures": [{"species": "ZrMe", "spin": "doublet", "⟨S²⟩_in_ωB97M-V": 0.77, "spins_relaxed": ["doublet", "quartet"], "electronic_energies_of_other_low_spins_over_this_one_eV": {"quartet": {"ωB97M-V": 0.13, "PBE0-D3(BJ)": -0.13, "r²SCAN-D4": -0.15, "B2GP-PLYP-D3(BJ)": 0.08}}, "in_ωB97X-D3(BJ)": {"parts": [{"part": "Zr", "count": 1, "Hirshfeld_charge_e": 0.19, "Hirshfeld_spin": 0.99}, {"part": "Me", "count": 1, "distances_Å": {"Zr–C": 2.161}, "Hirshfeld_charge_e": -0.19, "Hirshfeld_spin": 0.01}], "zero_point_energy_eV": 0.89, "harmonic_wavenumbers_cm⁻¹": "322 361 511 1154 1391 1413 3006 3098 3100", "atoms_Å": "Zr 0.000 0.000 0.000; C -0.574 1.244 -1.671; H -1.562 1.681 -1.474; H -0.627 0.651 -2.593; H 0.151 2.056 -1.814"}}, {"species": "ZrMe⁺", "spin": "triplet", "⟨S²⟩_in_ωB97M-V": 2.0, "spins_relaxed": ["singlet", "triplet"], "electronic_energies_of_other_low_spins_over_this_one_eV": {"singlet": {"ωB97M-V": 0.17, "PBE0-D3(BJ)": 0.22, "r²SCAN-D4": 0.21, "B2GP-PLYP-D3(BJ)": 0.21, "note": "This is a mixture of spins (⟨S²⟩ is 1.00 in ωB97M-V), so the pure singlet's gap may differ much. It's probably about twice as large."}}, "starts_relaxed": {"by the learned potential": 20, "by DFT": 6}, "in_ωB97X-D3(BJ)": {"parts": [{"part": "Zr", "count": 1, "Hirshfeld_charge_e": 1.02, "Hirshfeld_spin": 1.96}, {"part": "Me", "count": 1, "distances_Å": {"Zr–C": 2.12}, "Hirshfeld_charge_e": -0.02, "Hirshfeld_spin": 0.04}], "zero_point_energy_eV": 0.888, "harmonic_wavenumbers_cm⁻¹": "329 347 544 1186 1364 1384 3012 3055 3105", "atoms_Å": "Zr 0.000 0.000 0.000; C -0.457 1.249 -1.651; H -1.443 1.714 -1.518; H -0.468 0.655 -2.574; H 0.296 2.042 -1.749"}}, {"species": "ZrMe⁻", "spin": "triplet", "⟨S²⟩_in_ωB97M-V": 2.04, "spins_relaxed": ["singlet", "triplet", "quintet"], "electronic_energies_of_other_low_spins_over_this_one_eV": {"singlet": {"ωB97M-V": 0.29, "PBE0-D3(BJ)": 0.26, "r²SCAN-D4": 0.22, "B2GP-PLYP-D3(BJ)": 0.27, "note": "This is a mixture of spins (⟨S²⟩ is 1.02 in ωB97M-V), so the pure singlet's gap may differ much. It's probably about twice as large."}}, "starts_relaxed": {"by the learned potential": 30, "by DFT": 8}, "in_ωB97X-D3(BJ)": {"parts": [{"part": "Zr", "count": 1, "Hirshfeld_charge_e": -0.58, "Hirshfeld_spin": 1.95}, {"part": "Me", "count": 1, "distances_Å": {"Zr–C": 2.273}, "Hirshfeld_charge_e": -0.42, "Hirshfeld_spin": 0.05}], "zero_point_energy_eV": 0.872, "harmonic_wavenumbers_cm⁻¹": "340 341 411 1122 1429 1429 2945 3022 3023", "atoms_Å": "Zr 0.000 0.000 0.000; C -1.252 -1.021 1.599; H -2.059 -0.359 1.960; H -1.728 -1.939 1.213; H -0.643 -1.306 2.473"}}], "notes_on_the_results": {"doubts": ["The methods disagree on the spin of ZrMe: the quartet is lower in PBE0-D3(BJ) and r²SCAN-D4, by up to 0.15 eV. The relaxed ZrMe is taken as the doublet in every method.", "In the reference determinant of CCSD(T), ZrMe is a mixture of spins (⟨S²⟩ is 1.03, against 0.75 for a pure doublet), which makes CCSD(T) and B2GP-PLYP-D3(BJ) less sure.", "In the reference determinant of B2GP-PLYP-D3(BJ), ZrMe⁻ is a mixture of spins (⟨S²⟩ is 2.21, against 2.00 for a pure triplet), which makes B2GP-PLYP-D3(BJ) less sure.", "In the reference determinant of B2GP-PLYP-D3(BJ), ZrMe⁻ at the neutral's structure is a mixture of spins (⟨S²⟩ is 2.21, against 2.00 for a pure triplet), which makes B2GP-PLYP-D3(BJ) less sure.", "In the reference determinant of CCSD(T), ZrMe at the anion's structure is a mixture of spins (⟨S²⟩ is 1.18, against 0.75 for a pure doublet), which makes CCSD(T) and B2GP-PLYP-D3(BJ) less sure."]}, "run_times": ["ωB97X-D3(BJ) relaxations of a neutral species, with its vibrations, and its single points in four functionals and with spin–orbit coupling, and its ions at that structure, its Hartree–Fock orbitals and its dipole in small fields, in PySCF, 3 runs (1 to 5 atoms): 35 to 494 s each on 4 vCPUs (AMD EPYC).", "CCSD(T) in a quadruple-zeta basis, in PySCF, 9 runs (1 to 5 atoms): 9 to 247 s each on 4 vCPUs (AMD EPYC, Intel Xeon).", "search over the ions' shapes, conformers and spins, with the learned potential OrbMol-v2, 2 runs (4 to 5 atoms): 21 to 24 s each on 4 vCPUs (AMD EPYC).", "ωB97X-D3(BJ) relaxations of a cation, with its vibrations, and its single points in four functionals and with spin–orbit coupling, in PySCF, 3 runs (1 to 5 atoms): 17 to 252 s each on 4 vCPUs (AMD EPYC).", "ωB97X-D3(BJ) relaxations of an anion, with its vibrations, and its single points in four functionals and with spin–orbit coupling, in PySCF, 3 runs (1 to 5 atoms): 29 to 565 s each on 4 vCPUs (AMD EPYC)."]}